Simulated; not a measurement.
{"formula": "CsCe(CO3)2", "space_group": "C2/c", "property": "band gap", "method": {"name": "HSE06, without phonons or spin–orbit coupling", "program": "dft", "known_error": "We have no test on such magnets, and in our tests on 44 magnetic insulators of 3d metals HSE06 missed the measured gap by 0.7 eV on average."}, "notes": ["Coordinates of k are in the reciprocal axes of the conventional cell.", "The remaining notes are on the crystal's structure and ground state.", "r²SCAN+U can choose the wrong magnetic order, or give one to a crystal that really has none."], "caution": "The crystal's structure or ground state is in some doubt; see the notes after the results.", "values": {"band_gap_eV": 4.44, "gap_type": "direct", "valence_top_at": "zone-boundary point k = (0, 1, 0)", "conduction_bottom_at": "zone-boundary point k = (0, 1, 0)", "least_direct_gap_eV": 4.44, "sizes_of_the_largest_moments_within_atomic_spheres_μB": {"Ce": 0.95}}, "structure": {"cell": {"a": 9.268, "b": 9.67, "c": 7.472, "beta": 111.61}, "sites": [["Cs", "4e", 0, 0.1066, 0.25], ["Ce", "4e", 0, 0.6043, 0.25], ["C", "8f", 0.2227, 0.3799, 0.2456], ["O", "8f", 0.0885, 0.3821, 0.1037], ["O", "8f", 0.1768, 0.2129, 0.7424], ["O", "8f", 0.2477, 0.4749, 0.3733]], "relaxed_in": "r²SCAN+U (U = 1 eV on Ce)", "starting_structure": "a calculated one from the Alexandria database"}, "ground_state": {"method": "r²SCAN+U", "program": "dft", "energy_above_hull_meV_per_atom": 0, "band_gap_eV": 2.08, "magnetic_order": "ferromagnetic", "kind_of_order_is_decided_in_this_method": false}, "notes_on_the_results": {"notes": ["Both edges belong to the majority spin.", "The valence bands are as high at Γ, to within 0.01 eV.", "The remaining notes are on the crystal's structure and ground state.", "The magnetic order is undecided, since the lowest states are too close to rank with confidence."]}, "run_times": {"this_property": ["HSE06 single point with band energies (20 atoms, 3×3×3 k-mesh, bands at 5 k-points, spin-polarised): 11 min on 16 vCPUs (Intel Xeon)."]}}